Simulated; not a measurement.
{"what": "The least recoil energy that knocks As off a surface, as in sputtering and in the ion step of plasma atomic layer etching", "surface": "bare In₀.₅Ga₀.₅As(110)", "kick": "It's given to the As atom, 25° from the outward normal, towards one azimuth that was drawn at random from those with no atom straight ahead.", "series": "Other records change the material, its ending, the modifier, its coverage, the kicked atoms or the angle.", "method": "Born–Oppenheimer molecular dynamics in plane-wave PAW DFT, with r²SCAN in VASP, a cutoff of 400 eV and no dipole correction. It has a shifted 2×2 mesh, Gaussian smearing of 0.08 eV, whose free energy it follows, and the PAW files As, Ga_d and In_d.", "search": "The kicked atoms are given one common velocity, and the rest start still, at 0 K. Velocity Verlet moves them on VASP's forces, with no thermostat and a time step that keeps each move under about 0.1 Å. As bonds stretch, the electrons are solved again from spin-polarised starts, and a lower state is taken. A trial near the threshold then goes back to about where that state became the lower. The energy that it still gains is added to the outward motion of the kicked atoms and their ligands. A trial ends once the leading atom has turned back, or has come clear, with whatever it carries, by 2.5 Å more than the covalent radii's sum and at least 4 Å, or by 0.8 Å less once it's over the whole slab and pulled by under 0.2 eV/Å. One that does neither in 1.6 ps or 700 steps, or that nears the slab's next image, counts as not leaving. One that is clear counts as leaving if it has energy to spare. That is its kinetic energy along the normal, less the binding that remains and the numerical drift of the total energy, of which a hot molecule, or one with atoms that weren't kicked, is charged only its rise's share. The binding comes from the slab and the fragment calculated apart, each neutral and as it stands. Kicks are tried until one that takes it off and one that doesn't lie within 6%. That assumes that a stronger kick never does less, which can fail where the atom runs into others or can take them with it. Where that seemed likely, a weaker kick was tried too.", "limits": "This is one site and one direction, and counts only the first flight. What leaves is taken to be neutral, and the electrons stay in their lowest state that was found. Their total spin is free to change, which a real flight may be too quick for, and would then cost more. There are no vibrations, which would spread the threshold, and no spin–orbit coupling, which would lower it for a heavy open-shell atom. It isn't the ion energy at which sputtering begins, since an ion passes on only part of its energy, and that has to be turned outwards.", "check_against_measurements": "Three thresholds in r²SCAN were checked against electron-beam damage. A threshold's largest part is the energy to free an atom, which was checked by 24 elements' cohesive energies, without zero-point or spin–orbit terms. In r²SCAN those are a mean of 0.36 eV (6%) off, and the differences between elements 0.51 eV (25%), of which 94% have the right sign. The three thresholds meet the marks that were set beforehand, and those differences miss theirs, of 20%. Neither check has a surface of this sort, so it's unchecked.", "slab": "Ga₁₅In₁₅As₃₀, over 146 Å². The slab was cut from the bulk crystal, with 5 atomic layers and a bare, relaxed back. The lowest 2 are held. The alloy is modelled as ordered, with alternate cube planes of In and Ga, so that the two alternate along the face's chains. Its lattice is r²SCAN+rVV10's, from our DFT code. Its free atoms were relaxed in r²SCAN in VASP, to a largest force of 0.04 eV/Å.", "threshold_in_r²SCAN": {"eV": 7.56, "between_eV": [7.401, 7.719], "found": "as the middle of those two kicks, to within 2.1%", "the_As_leaves_just_above_it_as": "As", "ratio_to_the_frozen_removal_energy": 1.45}, "the_kicked_atoms": {"about": "In r²SCAN, before the kick. Bonds are judged by distance, up to 1.25 times the covalent radii's sum, but none is counted between a compound's cations, and only one for an H on a non-metal. Bader's charges scatter by about 0.1 e between like atoms.", "kicked_mass_Da": 74.9, "depth_of_the_As_under_the_highest_atom_Å": 0.0, "bonds_to_the_rest_Å": {"As–In": [2.6, 2.66], "As–Ga": [2.43]}, "Bader_charges_e": {"the_kicked_As": -0.64, "mean_of_the_atoms_that_hold_it": {"Ga": 0.64, "In": 0.74}}, "the_slab's_gap_on_these_k_points_eV": 1.65}, "frozen_removal_energy": {"about": "The energy to take the kicked atoms far away with every atom frozen, theirs and the slab's, as single points on the r²SCAN structure. The slab and the free atoms are each neutral, and each the lowest that a few starting spins led to. The other methods start from r²SCAN's electronic states, and only rVV10 has long-range dispersion. Nothing relaxes, so it's more than a desorption energy.", "eV": {"r²SCAN": 5.22, "r²SCAN+rVV10": 5.38, "PBEsol": 5.47, "RPBE": 4.52, "HSE06": 5.16}, "the_methods": "agree that it costs energy", "spread_eV": 0.94, "spread_%_of_r²SCAN's": 18.1, "moments_in_r²SCAN_μB": {"free As": 3, "the slab that is left": 1.0}}, "trials_in_r²SCAN": [{"kick_eV": 7.401, "outcome": "the As turned back", "after_fs": 470, "steps_calculated": 102, "highest_rise_Å": 4.06, "gained_by_changes_of_spin_state_eV": 0.05, "drift_of_the_total_energy_%_of_the_kick": 0.4}, {"kick_eV": 7.719, "outcome": "As leaves", "after_fs": 282, "steps_calculated": 73, "highest_rise_Å": 4.79, "kinetic_energy_along_the_normal_eV": 0.26, "binding_that_remains_eV": 0.08, "spare_eV": 0.24, "gained_by_changes_of_spin_state_eV": 0.06, "drift_of_the_total_energy_%_of_the_kick": -0.6}, {"kick_eV": 7.88, "outcome": "As leaves", "after_fs": 230, "steps_calculated": 66, "highest_rise_Å": 4.57, "kinetic_energy_along_the_normal_eV": 0.53, "binding_that_remains_eV": 0.07, "spare_eV": 0.54, "gained_by_changes_of_spin_state_eV": 0.07, "drift_of_the_total_energy_%_of_the_kick": -1.1}, {"kick_eV": 8.39, "outcome": "As leaves", "after_fs": 160, "steps_calculated": 58, "highest_rise_Å": 4.12, "drift_of_the_total_energy_%_of_the_kick": -0.5}], "the_slowest_flight_that_left": {"about": "In r²SCAN, after the kick of 7.719 eV. The rise, the kinetic energy and the pull are along the normal, for the centre of mass of the kicked atoms with any ligands that hung on them, less any that have broken away. Their moment is that within the PAW spheres, which hold only part of it.", "columns": ["fs", "rise_Å", "kinetic_energy_eV", "the_cell's_potential_energy_eV", "pull_back_eV_per_Å", "moment_μB"], "rows": [[13.31, 0.53, 5.61, 0.9, 2.49, 0.0], [26.93, 1.01, 4.17, 2.53, 3.22, 0.0], [46.17, 1.57, 2.54, 4.12, 2.22, 0.62], [65.87, 2.04, 1.93, 4.44, 1.15, 0.95], [91.4, 2.56, 1.37, 4.73, 0.97, 1.04], [119.95, 3.05, 0.93, 5.06, 0.8, 1.12], [156.65, 3.55, 0.6, 5.56, 0.5, 1.19], [197.37, 4.02, 0.42, 5.95, 0.31, 1.23], [252.64, 4.54, 0.3, 6.17, 0.18, 1.26]], "hardest_pull_eV_per_Å": 3.23, "at_a_rise_of_Å": 1.09, "as_As_comes_clear": {"angle_from_the_normal_deg": 57, "kinetic_energy_of_its_sideways_motion_eV": 0.64, "kinetic_energy_of_the_slab_eV": 0.51, "largest_move_of_an_atom_of_the_slab_Å": 1.86}}, "least_energy_of_a_particle_that_could_give_the_kick": {"about": "By the kinematics of one elastic head-on collision, from the r²SCAN threshold. They hold only for one direct hit from behind the atom, as by an electron that has crossed a thin foil, and aren't thresholds for a plasma's ions.", "an_ion_eV": {"He": 39.3, "Ne": 11.3, "Ar": 8.33, "Kr": 7.58, "Xe": 8.17}, "an_electron_keV": 214.0}, "tests_of_the_method": {"The frozen removal energy in r²SCAN on a Γ-centred 3×3 mesh": {"eV": 5.2, "difference_eV": -0.01, "difference_%": -0.2}, "The whole search in r²SCAN with half the time step": {"eV": 7.55, "difference_eV": -0.01, "difference_%": -0.2, "between_eV": [7.345, 7.749], "note": "The kicks that were tried don't resolve this difference."}}, "structure": {"about": "In Å, with atoms counted from 0.", "cell": [[10.16, 0.0, 0.0], [-0.061, 14.347, 0.0], [0.0, 0.0, 23.0]], "symbols": ["As", "As", "As", "In", "In", "In", "Ga", "Ga", "Ga", "As", "As", "As", "As", "As", "As", "In", "In", "In", "Ga", "Ga", "Ga", "As", "As", "As", "As", "As", "As", "In", "In", "In", "Ga", "Ga", "Ga", "As", "As", "As", "As", "As", "As", "In", "In", "In", "Ga", "Ga", "Ga", "As", "As", "As", "As", "As", "As", "In", "In", "In", "Ga", "Ga", "Ga", "As", "As", "As"], "positions": [[9.29, 2.441, 2.0], [2.495, 7.223, 2.001], [5.863, 12.005, 2.002], [0.324, 0.246, 2.726], [3.692, 5.027, 2.726], [7.057, 9.808, 2.729], [7.025, 2.679, 2.833], [0.23, 7.46, 2.834], [3.598, 12.243, 2.835], [6.235, 4.884, 2.186], [9.6, 9.665, 2.185], [2.868, 0.101, 2.187], [9.26, 5.927, 4.338], [2.467, 10.711, 4.339], [5.894, 1.146, 4.337], [0.028, 3.471, 4.278], [3.393, 8.253, 4.278], [6.761, 13.036, 4.279], [6.785, 5.884, 4.382], [-0.008, 10.668, 4.379], [3.418, 1.102, 4.382], [6.013, 8.226, 4.495], [9.381, 13.01, 4.493], [2.648, 3.445, 4.492], [9.305, 9.553, 6.452], [2.503, 14.337, 6.452], [5.932, 4.77, 6.451], [0.051, 7.089, 6.49], [3.41, 11.871, 6.498], [6.849, 2.306, 6.493], [6.819, 9.469, 6.491], [0.017, 14.256, 6.494], [3.444, 4.689, 6.494], [6.042, 11.833, 6.543], [9.476, 2.279, 6.552], [2.679, 7.056, 6.544], [9.275, 13.09, 8.499], [2.54, 3.534, 8.503], [5.911, 8.31, 8.497], [0.023, 10.635, 8.724], [3.441, 1.072, 8.718], [6.807, 5.849, 8.721], [6.809, 13.014, 8.605], [0.075, 3.463, 8.622], [3.443, 8.238, 8.606], [6.069, 1.013, 8.644], [9.434, 5.804, 8.645], [2.649, 10.587, 8.657], [9.468, 2.603, 10.817], [2.673, 7.394, 10.807], [6.052, 12.172, 10.811], [0.3, 0.252, 10.285], [3.669, 5.047, 10.286], [7.033, 9.819, 10.286], [7.123, 2.589, 10.164], [0.329, 7.381, 10.158], [3.701, 12.165, 10.181], [6.142, 4.646, 10.998], [9.509, 9.432, 11.0], [2.715, 14.224, 11.0]], "held_atoms": [0, 1, 2, 3, 4, 5, 6, 7, 8, 9, 10, 11, 12, 13, 14, 15, 16, 17, 18, 19, 20, 21, 22, 23], "kicked_atoms": [57], "direction_of_the_kick": [0.419, -0.053, 0.906], "moves_of_over_0.2_Å_by_the_end_of_the_trial_at_7.719_eV": {"In 29": [-0.03, -0.1, 0.26], "As 33": [0.06, 0.16, 0.1], "In 40": [0.29, 0.05, 0.05], "Ga 42": [-0.09, 0.29, 0.19], "Ga 43": [0.19, 0.05, 0.11], "As 45": [0.24, 0.36, 0.56], "As 46": [0.03, -0.06, 0.23], "As 48": [0.3, 0.01, 0.14], "In 52": [0.43, 0.33, -0.36], "Ga 54": [0.32, 0.25, 1.82], "As 57": [2.68, -2.54, 4.79]}}, "run_times": ["r²SCAN relaxation in VASP (60 atoms): 1,034 s on 32 vCPUs (AMD EPYC).", "single point in VASP (r²SCAN), 8 runs (59 to 60 atoms): 151 to 1,384 s each on 32 vCPUs (AMD EPYC, Intel Xeon).", "single points of a free atom or molecule in VASP, in several spin states (r²SCAN) (1 atoms): 26 s on 16 vCPUs (Intel Xeon).", "a leg of a r²SCAN trajectory in VASP, 32 runs (60 atoms): 1,439 to 7,293 s each on 32 vCPUs (AMD EPYC, Intel Xeon).", "single points in VASP (r²SCAN, r²SCAN+rVV10, PBEsol, RPBE), 2 runs (59 to 60 atoms): 332 to 734 s each on 32 vCPUs (AMD EPYC).", "single points of a free atom or molecule in VASP, in several spin states (r²SCAN, r²SCAN+rVV10, PBEsol, RPBE) (1 atoms): 74 s on 16 vCPUs (AMD EPYC).", "r²SCAN single point in VASP, with Bader's charges by critic2 (60 atoms): 187 s on 32 vCPUs (AMD EPYC).", "single points in VASP (r²SCAN, HSE06), 2 runs (59 to 60 atoms): 4,083 to 9,519 s each on 32 vCPUs (Intel Xeon).", "single points of a free atom or molecule in VASP, in several spin states (r²SCAN, HSE06) (1 atoms): 44 s on 16 vCPUs (AMD EPYC)."]}